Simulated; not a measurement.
{"material": "HfRh on 3C-SiC(110)", "family": "contacts to silicon carbide", "design": {"semiconductor": "3C-SiC", "face": "(110)", "contact": "HfRh"}, "name": "HfRh on 3C-SiC(110)", "semiconductor": "3C-SiC", "semiconductor_face": "(110)", "contact": "HfRh", "contact_structure": "relaxed from COD 1522742", "contact_space_group": "Pm-3m", "spin": "none, so any magnetic order is left out", "terminating_element": null, "segregated_element": null, "method": "Periodic cells of alternating semiconductor and contact, each with two interfaces and its own orientation of the contact, which takes the strain. The learned potential PET-MAD chose each cell's endings and arrangement. Our DFT code then relaxed all but the semiconductor's middle in r²SCAN (PAW, 480 eV). A barrier joins r²SCAN's Fermi level to the bulk's HSE06 band edges through the electrostatic potential in that middle, with spin–orbit coupling in the valence edge. It and the interface energy are means of the cell's two interfaces. The interface energy is against the bulk semiconductor and the strained contact, whose strain energy is the learned potential's, at the chemical potentials given, which are in the middle of any range that is left free, and against the pure element for any added atoms. That with no reservoir has each cell at the potentials that favour it least, of those that the two crystals allow. A relaxation has settled once its forces are under 0.12 eV/Å and the next step promises under 0.03 eV, or once they are under 0.35 eV/Å and two steps have gained under 0.03 eV.", "check_against_measurements": {"summary": "This method failed its comparison with measurements on such contacts. Against 8 published barriers of cleanly laid or reacted contacts on bare 6H-SiC, it was 0.39 eV off (root mean square), and 0.18 eV too high on average. Seven more, on oxygen-covered 3C-SiC, were 0.71 eV too low. Over all 15, the difference between two contacts was 0.51 eV off, which is worse than the 0.41 eV of predicting none, and had the right sign in only 12 of 23 pairs that differ by 0.2 eV or more. Most compounds, and interface energies, are unchecked. The calculated gaps are 0.11 to 0.14 eV under the measured ones in Hara's thesis (Kyoto University). So these values are this method's, and aren't known to be a real contact's.", "properties": {}}, "notes": ["with one cell, the barrier is that of the arrangement found, and another search could give a different one", "every interface is clean and at 0 K; the search lets the outer 3 to 4 Å of each crystal mix, which for a reactive metal can take up most or all of the contact, as that may be only 11 Å thick", "the search is short and can miss the lowest arrangement, and the barriers have no image lowering or band bending", "the k-mesh is shifted to leave out the zone's centre, so states at a band's very edge aren't sampled; a negative barrier means that the Fermi level lies in the band, and its size is rough", "VASP supplied the band edges' small steps from the k-mesh to the true extrema, and the spin–orbit shift"], "electron_barrier_eV": 1.28, "hole_barrier_eV": 0.94, "hse06_band_gap_eV": 2.22, "interface_energy_J_per_m2": 0.15, "interface_energy_with_no_reservoir_J_per_m2": 0.15, "values_are": "means over the cells", "cells_without_a_result": 0, "barrier_standard_error_eV": 0.27, "barrier_standard_error_is": "from the 0.27 eV by which such a contact's cells usually scatter", "chemical_potentials_against_the_elements_eV": {"Si": -0.36, "C": -0.36, "Hf": -0.87, "Rh": -0.87}, "cells": [{"contact_face": "(110)", "contact_strains_percent": [-5.4, -5.4], "area_angstrom2": 26.8, "formula": "C24Hf12Rh12Si24", "electron_barrier_eV": 1.28, "hole_barrier_eV": 0.94, "interface_energy_J_per_m2": 0.15, "k_mesh": [6, 6, 1], "largest_force_eV_per_angstrom": 0.053, "relaxation_settled": true, "thickest_mixed_layer_angstrom": 0.0, "contact_atoms": 24, "contact_atoms_over_3.6_angstrom_from_the_semiconductors": 16, "structure_from_the_learned_potential": {"lattice_angstrom": [[3.079, 4.354, 0.0], [-3.079, 4.354, 0.0], [1.536, 0.018, 33.831]], "species": ["Hf", "Hf", "Rh", "Rh", "Rh", "Rh", "Hf", "Hf", "Si", "Si", "C", "C", "C", "C", "Si", "Si", "Si", "C", "Si", "C", "Si", "C", "Si", "C", "Si", "C", "Si", "C", "Si", "C", "Si", "C", "Si", "C", "Si", "C", "Si", "C", "Si", "C", "Si", "C", "Si", "C", "Si", "C", "Si", "C", "Si", "Si", "C", "C", "C", "C", "Si", "Si", "Hf", "Hf", "Rh", "Rh", "Rh", "Rh", "Hf", "Hf", "Hf", "Rh", "Hf", "Rh", "Hf", "Rh", "Hf", "Rh"], "cartesian_positions_angstrom": [[0.005, 1.513, -13.156], [0.005, 5.866, -13.156], [1.543, 3.69, -13.183], [-1.536, 3.69, -13.184], [-1.536, 5.836, -10.948], [1.543, 5.836, -10.948], [0.004, 3.696, -10.502], [0.004, 8.049, -10.502], [-1.54, 2.183, -8.483], [1.538, 2.183, -8.482], [-0.001, 3.249, -8.388], [-0.001, 7.603, -8.388], [-1.54, 5.423, -6.944], [1.538, 5.423, -6.944], [-0.001, 4.348, -6.929], [-0.001, -0.006, -6.929], [-1.539, 6.532, -5.396], [0.0, 7.62, -5.38], [-1.539, 2.179, -5.396], [0.0, 3.266, -5.379], [-3.079, 4.354, -3.848], [-1.539, 5.442, -3.848], [0.0, 4.354, -3.848], [1.539, 5.442, -3.848], [-1.539, 6.531, -2.309], [0.0, 7.619, -2.309], [-1.539, 2.177, -2.309], [0.0, 3.265, -2.309], [-3.079, 4.354, -0.77], [-1.539, 5.442, -0.77], [0.0, 4.354, -0.77], [1.539, 5.442, -0.77], [-1.539, 6.531, 0.77], [0.0, 7.619, 0.77], [-1.539, 2.177, 0.77], [0.0, 3.265, 0.77], [-3.079, 4.354, 2.309], [-1.539, 5.442, 2.309], [0.0, 4.354, 2.309], [1.539, 5.442, 2.309], [-1.539, 6.531, 3.848], [0.0, 7.619, 3.848], [-1.539, 2.177, 3.848], [0.0, 3.265, 3.848], [-3.079, 4.354, 5.397], [-1.54, 5.441, 5.378], [0.001, 4.355, 5.397], [1.54, 5.444, 5.38], [1.539, 2.169, 6.928], [-1.54, 2.17, 6.93], [-0.001, 7.599, 6.945], [-0.0, 3.244, 6.944], [-1.539, 5.423, 8.389], [1.54, 5.422, 8.39], [0.0, 0.003, 8.485], [0.0, 4.356, 8.485], [1.546, 5.88, 10.502], [-1.533, 5.88, 10.501], [0.004, 8.019, 10.951], [0.004, 3.665, 10.951], [0.003, 1.52, 13.179], [0.003, 5.874, 13.179], [1.544, 3.698, 13.16], [-1.534, 3.698, 13.16], [-1.536, 5.885, 15.736], [0.004, 8.062, 15.43], [1.543, 5.885, 15.735], [0.004, 3.708, 15.43], [-1.538, 3.713, 18.095], [0.0, 5.892, 18.407], [1.54, 3.713, 18.095], [0.0, 1.538, 18.407]]}, "structure_relaxed_in_r2scan": {"lattice_angstrom": [[3.079, 4.354, 0.0], [-3.079, 4.354, 0.0], [0.505, 0.007, 33.939]], "species": ["Hf", "Hf", "Rh", "Rh", "Rh", "Rh", "Hf", "Hf", "Si", "Si", "C", "C", "C", "C", "Si", "Si", "Si", "C", "Si", "C", "Si", "C", "Si", "C", "Si", "C", "Si", "C", "Si", "C", "Si", "C", "Si", "C", "Si", "C", "Si", "C", "Si", "C", "Si", "C", "Si", "C", "Si", "C", "Si", "C", "Si", "Si", "C", "C", "C", "C", "Si", "Si", "Hf", "Hf", "Rh", "Rh", "Rh", "Rh", "Hf", "Hf", "Hf", "Rh", "Hf", "Rh", "Hf", "Rh", "Hf", "Rh"], "cartesian_positions_angstrom": [[-0.039, 1.516, -13.149], [-0.039, 5.87, -13.149], [1.502, 3.691, -13.174], [-1.577, 3.691, -13.174], [-1.568, 5.812, -10.933], [1.51, 5.812, -10.934], [-0.026, 3.675, -10.475], [-0.026, 8.028, -10.475], [-1.555, 2.188, -8.468], [1.524, 2.188, -8.468], [-0.015, 3.251, -8.385], [-0.015, 7.605, -8.385], [-1.55, 5.423, -6.942], [1.529, 5.423, -6.942], [-0.01, 4.352, -6.922], [-0.01, -0.002, -6.922], [-1.545, 6.535, -5.393], [-0.006, 7.621, -5.379], [-1.545, 2.181, -5.393], [-0.006, 3.267, -5.379], [-3.079, 4.354, -3.848], [-1.539, 5.442, -3.848], [0.0, 4.354, -3.848], [1.539, 5.442, -3.848], [-1.539, 6.531, -2.309], [0.0, 7.619, -2.309], [-1.539, 2.177, -2.309], [0.0, 3.265, -2.309], [-3.079, 4.354, -0.77], [-1.539, 5.442, -0.77], [0.0, 4.354, -0.77], [1.539, 5.442, -0.77], [-1.539, 6.531, 0.77], [0.0, 7.619, 0.77], [-1.539, 2.177, 0.77], [0.0, 3.265, 0.77], [-3.079, 4.354, 2.309], [-1.539, 5.442, 2.309], [0.0, 4.354, 2.309], [1.539, 5.442, 2.309], [-1.539, 6.531, 3.848], [0.0, 7.619, 3.848], [-1.539, 2.177, 3.848], [0.0, 3.265, 3.848], [-3.056, 4.358, 5.392], [-1.517, 5.444, 5.378], [0.023, 4.359, 5.392], [1.562, 5.444, 5.379], [1.583, 2.175, 6.921], [-1.495, 2.176, 6.92], [0.044, 7.601, 6.941], [0.045, 3.248, 6.94], [-1.474, 5.429, 8.383], [1.604, 5.429, 8.383], [0.068, 0.012, 8.465], [0.069, 4.366, 8.465], [1.661, 5.856, 10.472], [-1.417, 5.856, 10.472], [0.136, 7.992, 10.929], [0.136, 3.639, 10.929], [0.189, 1.519, 13.17], [0.189, 5.873, 13.17], [1.729, 3.699, 13.146], [-1.349, 3.699, 13.146], [-1.27, 5.877, 15.848], [0.252, 8.056, 15.358], [1.809, 5.877, 15.848], [0.252, 3.702, 15.358], [-2.648, 3.701, 18.087], [-1.099, 5.879, 18.579], [0.431, 3.701, 18.087], [-1.099, 1.525, 18.579]]}}], "run_times": ["structure search with the learned potential PET-MAD, 3 runs (72 to 181 atoms): 392 to 764 s each on 16 vCPUs (AMD EPYC).", "r²SCAN relaxation in our DFT code (72 atoms): 203 s on 16 vCPUs (AMD EPYC).", "r²SCAN single point in our DFT code (72 atoms): 133 s on 16 vCPUs (AMD EPYC)."]}